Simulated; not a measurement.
{"material": "amorphous CaMgSi₂O₆", "defect": "Ti in place of Mg", "method": "These results are calculated by density functional theory, in the hybrid HSE06 unless a key names another functional. The film is modelled by 6 periodic cells, with no surface, which were chosen from 8 for a low energy, a wide gap and few dangling bonds. First the learned potential PET-MAD-S 1.6 quenched them from the melt at about 70 K/ps, with springs to keep hot anions from pairing. r²SCAN then aged each by keeping whichever of over 100 local disturbances lowered it, and r²SCAN+rVV10 relaxed it to zero stress. Plain r²SCAN then relaxed its atoms once more. Each site is a random Mg atom of a cell. The film only relaxes about the defect, and isn't melted or annealed with it, so an impurity that was there during growth may be bonded otherwise. Our plane-wave PAW DFT code relaxed each charge at fixed volume and spin, first in r²SCAN (500 eV) from distorted starts and from the neighbouring charges' structures, and then in HSE06 (450 eV) from the best of those, at the k-point (¼, ¼, ¼), with Γ too for the band edges. Spin–orbit coupling and zero-point motion are left out. Charged cells have Kumagai and Oba's correction, and vertical levels that of Gake et al., both in our own code, with the film's dielectric constants from perturbation theory in r²SCAN, at Γ in one to three of its cells.", "known_error": "In our tests, mostly on vacancies, H and main-group guests in oxides and nitrides, a site's thermodynamic level in HSE06 moved by 0.05 eV in VASP at the same structures (root mean square), by 0.2 in a cell four times as large, and by 0.2 with 60% more starts, which moved a mean of six sites by 0.1. Most hardly moved, and a few by 1 eV or more. Those starts moved HSE06's vertical levels by 0.4 eV, and formation energies in both HSE06 and r²SCAN by 0.2, apart from two sites in Si₃N₄. Where we compared them, HSE06's gaps of such cells lay from about 1.5 eV under measured ones (SiO₂ and AlN) to about 1 over (Nb₂O₅), so whether a level near an edge is in a real film's gap isn't settled.", "check_against_measurements": "In HSE06, eleven vertical levels in amorphous oxides were 0.9 eV from measured absorption, photoemission and detrapping energies (root mean square), which misses our bar of 0.6, though an absorption also has the attraction that these leave out. The error in a change was 1.2 eV, against 2.1 for predicting none. HSE06's thermodynamic levels in two silicate glasses failed against redox potentials in melts: under 80% of pairs were in order, and changes were worse than predicting none. A melt compensates each charge and these cells don't, and the errors follow the defect's charge, by about 1 eV for each unit.", "warnings": ["Some of these results are doubtful; see the notes after them."], "definitions": "A level is the Fermi level at which two relaxed charges are equal in energy, whatever barrier lies between them. A vertical level keeps the atoms of its first charge, and has no attraction between electron and hole. Each method's edges are its own highest filled and lowest empty levels of the same cell with nothing added. They can be tail states, and they and the film's own traps can lie on the miscoordinated atoms that a fast quench leaves. U is the level at which a charge gains an electron less that at which it loses one. It is given only at sites where every carrier is on or beside the defect, and the spin on the Ti changes in both steps with no bond between anions made or broken, so its mean needn't be the difference of the mean levels. A carrier counts as spread if under about half of it lies in a sphere of 15 atoms' volume. So small a cell can't hold a shallow, hydrogen-like state. A state with no unpaired electron is spin-restricted. Each method has its own state of each charge, which is the lowest that it found, except that one with a spread carrier has to be 0.7 eV lower to count, and one with a carrier trapped elsewhere 0.5 eV. Charges that weren't tried can be lower, as the film itself can trap further carriers. A bond is any contact within 0.45 Å of the covalent radii's sum that no third atom bridges at over 80°. Formation energies have the Fermi level at the method's own valence edge, and exchange atoms with ω-Ti and hcp Mg. They leave out what the glass itself gained, where undoing the defect shows a gain. If the Ti held all the change, its formal valence would be the charge plus 2. An atom's spin or share is that in its Voronoi cell.", "charges_tried": ["+2", "+1", "0", "−1"], "site": "4 of 6", "place_angstrom": [1.49, 4.46, 1.99], "bonds_of_the_Mg_that_was_there_in_r2scan": "O at 1.93, O at 1.96, O at 1.98, O at 1.98 Å", "the_host_cells_atoms_by_number_of_bonds_in_r2scan": {"Ca": {"4": 1, "5": 4, "6": 5, "7": 1}, "Mg": {"4": 4, "5": 7}, "O": {"2": 11, "3": 42, "4": 13}, "Si": {"4": 22}}, "structure_before_relaxing_made_from_the_r2scan_host": {"lattice_angstrom": [[11.343, 0.057, 0.0], [0.058, 11.395, -0.251], [0.002, -0.251, 11.017]], "positions_angstrom": {"Ca1": [9.74, 6.08, 0.68], "Ca2": [1.44, 9.0, 1.91], "Ca3": [11.19, 1.5, 0.93], "Ca4": [4.5, 10.81, 10.81], "Ca5": [0.21, 0.05, 8.86], "Ca6": [8.15, 11.49, 0.77], "Ca7": [9.05, 7.03, 7.7], "Ca8": [1.34, 5.03, 6.25], "Ca9": [0.21, 9.25, 5.75], "Ca10": [2.11, 8.41, 9.28], "Ca11": [7.04, 3.96, 7.82], "Mg12": [3.74, 5.8, 9.01], "Mg13": [7.91, 10.16, 3.95], "Mg14": [3.26, 5.92, 3.61], "Mg15": [4.81, 8.85, 3.71], "Mg16": [9.3, 4.92, 5.45], "Mg17": [9.92, 8.51, 2.74], "Mg18": [0.44, 1.42, 6.07], "Mg19": [5.78, 10.56, 5.86], "Mg20": [6.53, 6.47, 10.33], "Mg21": [8.89, 1.42, 6.71], "O22": [7.47, 6.78, 0.96], "O23": [4.05, 0.11, 7.02], "O24": [3.57, 7.67, 4.69], "O25": [5.44, 8.32, 1.81], "O26": [10.06, 6.49, 2.91], "O27": [6.92, 4.57, 10.05], "O28": [2.56, 3.84, 10.06], "O29": [3.42, 5.03, 5.41], "O30": [4.75, 4.61, 7.83], "O31": [10.92, 6.21, 5.46], "O32": [5.63, 3.71, 1.12], "O33": [6.56, 8.8, 4.92], "O34": [6.45, 6.7, 3.52], "O35": [0.39, 4.38, 8.64], "O36": [10.54, 2.35, 7.45], "O37": [7.89, 1.87, 8.32], "O38": [1.27, 5.61, 3.55], "O39": [9.58, 3.29, 9.74], "O40": [10.47, 1.43, 4.28], "O41": [5.53, 6.78, 6.14], "O42": [3.65, 10.11, 8.99], "O43": [7.43, 2.06, 10.84], "O44": [8.14, 2.99, 5.79], "O45": [3.64, 2.12, 0.51], "O46": [9.16, 1.87, 1.98], "O47": [3.39, 4.06, 2.4], "O48": [4.75, 1.64, 2.66], "O49": [0.55, 2.86, 2.51], "O50": [8.25, 4.25, 1.33], "O51": [5.83, 3.97, 5.58], "O52": [7.99, 6.36, 5.69], "O53": [10.79, 8.42, 0.98], "O54": [7.26, 7.77, 9.12], "O55": [0.44, 4.94, 0.38], "O56": [0.19, 9.43, 9.8], "O57": [8.95, 9.34, 10.53], "O58": [3.76, 1.79, 8.99], "O59": [10.05, -0.2, 7.14], "O60": [1.87, 9.71, 7.22], "O61": [0.37, 11.12, 2.07], "O62": [9.4, 8.78, 6.39], "O63": [0.48, 3.27, 5.21], "O64": [9.35, 4.74, 7.53], "O65": [9.61, 0.71, 10.24], "O66": [6.88, 0.03, 2.92], "O67": [7.95, 10.09, 8.19], "O68": [0.39, 8.13, 3.78], "O69": [3.7, 2.67, 6.44], "O70": [9.69, 3.85, 3.65], "O71": [7.8, 11.01, 5.81], "O72": [1.39, 1.41, 10.32], "O73": [9.86, 10.29, 3.7], "O74": [3.15, 7.07, 1.95], "O75": [4.8, 10.76, 4.0], "O76": [4.46, 9.12, 6.64], "O77": [3.15, 6.99, 7.43], "O78": [3.3, 9.18, 0.49], "O79": [0.87, 11.1, 4.72], "O80": [4.62, 6.76, 10.58], "O81": [1.92, 6.23, 9.69], "O82": [7.18, 3.17, 3.38], "O83": [6.55, 10.14, 10.45], "O84": [10.15, 7.13, 9.7], "O85": [6.02, 1.45, 4.98], "O86": [7.99, 8.73, 2.59], "O87": [1.72, 1.22, 7.45], "Si88": [7.59, 9.28, 9.56], "Si89": [6.81, 2.87, 4.91], "Si90": [11.33, 6.6, 3.91], "Si91": [7.01, 3.84, 0.29], "Si92": [8.66, 1.89, 9.73], "Si93": [5.57, 0.62, 3.62], "Si94": [11.11, 11.32, 3.56], "Si95": [3.27, 1.5, 7.45], "Si96": [4.08, 7.52, 6.23], "Si97": [11.07, 2.92, 3.87], "Si98": [1.23, 4.84, 10.01], "Si99": [3.4, 10.12, 7.42], "Si100": [6.74, 7.16, 5.1], "Si101": [6.93, 7.59, 2.2], "Si102": [10.3, 3.69, 8.31], "Si103": [2.75, 2.22, 10.19], "Si104": [4.34, 2.96, 1.75], "Si105": [8.82, 10.2, 6.83], "Si106": [4.09, 7.81, 0.89], "Si107": [10.4, 8.53, 10.46], "Si108": [8.59, 3.21, 2.57], "Si109": [4.38, 4.15, 6.32], "Ti110": [1.49, 4.46, 1.99]}}, "gap_in_hse06_ev": 5.76, "gap_in_r2scan_ev": 4.65, "levels": [{"charges": "+2/+1", "above_valence_edge_in_hse06_ev": 2.78, "below_conduction_edge_in_hse06_ev": 2.99, "above_valence_edge_in_r2scan_ev": 2.29}, {"charges": "+1/0", "above_valence_edge_in_hse06_ev": 4.85, "below_conduction_edge_in_hse06_ev": 0.91, "above_valence_edge_in_r2scan_ev": 4.07}, {"charges": "0/−1", "above_valence_edge_in_hse06_ev": 4.97, "below_conduction_edge_in_hse06_ev": 0.79, "above_valence_edge_in_r2scan_ev": 4.03}], "vertical_levels": [{"from_charge": "+2", "to_charge": "+1", "above_valence_edge_in_hse06_ev": 4.35, "below_conduction_edge_in_hse06_ev": 1.41}, {"from_charge": "+1", "to_charge": "+2", "above_valence_edge_in_hse06_ev": 1.23, "below_conduction_edge_in_hse06_ev": 4.53}, {"from_charge": "0", "to_charge": "+1", "above_valence_edge_in_hse06_ev": 3.15, "below_conduction_edge_in_hse06_ev": 2.61}, {"from_charge": "−1", "to_charge": "0", "above_valence_edge_in_hse06_ev": 2.17, "below_conduction_edge_in_hse06_ev": 3.6}], "u_by_charge_in_hse06_ev": {"+1": 2.07, "0": 0.13}, "gained_by_the_glass_itself_in_hse06_ev": 0.16, "gained_by_the_glass_itself_in_r2scan_ev": 0.18, "states_in_hse06": [{"charge": "+2", "unpaired_electrons": 0, "lowest_of_the_charges_tried_at_fermi_levels": "below 2.78 eV", "formation_energy_in_r2scan_ev": -4.45, "correction_included_in_hse06_ev": 0.94, "bonds_of_the_added_Ti": "O at 1.78, O at 1.81, O at 1.85, O at 1.95, O at 2.26 Å", "unpaired_electrons_tried_in_either_method": [0], "starts": {"HSE06": 1, "r²SCAN": 10}, "largest_force_ev_per_angstrom": 0.028, "relaxed_positions_of_atoms_that_moved_over_0.15_angstrom": {"Ca1": [9.6, 6.06, 0.62], "Ca2": [1.4, 8.66, 1.75], "Ca3": [11.12, 1.05, 0.85], "Ca4": [4.56, 10.53, 11.14], "Ca5": [0.28, -0.13, 8.85], "Ca6": [8.03, 11.38, 0.86], "Ca7": [8.91, 7.25, 7.68], "Ca8": [1.17, 4.38, 6.33], "Ca9": [0.6, 8.81, 5.77], "Ca11": [6.93, 4.02, 8.0], "Mg12": [3.92, 5.95, 8.93], "Mg13": [8.11, 10.22, 3.97], "Mg14": [2.81, 6.7, 3.97], "Mg15": [3.09, 10.39, 4.94], "Mg16": [9.13, 4.85, 5.67], "Mg17": [9.75, 8.39, 2.62], "Mg18": [0.15, 1.34, 6.1], "Mg19": [6.14, 10.42, 5.88], "Mg21": [8.68, 1.66, 6.64], "O22": [7.56, 6.94, 1.0], "O23": [3.73, 0.42, 7.0], "O24": [3.09, 8.35, 5.16], "O25": [5.46, 8.44, 1.55], "O28": [2.18, 3.57, 10.67], "O29": [3.07, 5.43, 5.51], "O30": [4.8, 4.81, 7.61], "O31": [10.93, 5.78, 5.36], "O33": [7.14, 8.91, 5.17], "O34": [6.58, 6.99, 3.47], "O36": [10.35, 2.93, 6.98], "O38": [1.07, 5.2, 3.19], "O40": [10.65, 1.11, 4.1], "O41": [5.36, 7.14, 5.83], "O42": [3.63, 10.45, 9.21], "O44": [7.78, 3.3, 5.89], "O45": [3.79, 1.83, 0.37], "O47": [3.19, 3.65, 2.18], "O48": [4.72, 1.45, 2.64], "O49": [0.49, 2.74, 2.2], "O51": [5.41, 4.18, 5.09], "O53": [10.69, 8.31, 0.95], "O55": [0.44, 5.2, 0.47], "O58": [3.5, 2.2, 8.9], "O59": [10.13, 0.22, 7.14], "O60": [2.0, 9.91, 7.29], "O61": [0.62, 10.83, 2.06], "O62": [9.88, 9.04, 6.62], "O63": [0.78, 2.85, 4.87], "O64": [9.13, 4.98, 7.79], "O66": [6.93, 0.1, 3.14], "O67": [8.03, 10.11, 8.07], "O68": [0.83, 7.59, 3.85], "O69": [3.34, 3.05, 6.41], "O70": [9.77, 3.59, 3.66], "O71": [8.04, 11.19, 5.76], "O72": [1.41, 1.08, 10.38], "O73": [10.15, 9.95, 3.77], "O75": [4.82, 10.85, 4.26], "O76": [4.63, 9.54, 6.83], "O77": [3.47, 7.42, 7.73], "O78": [3.19, 8.94, 0.4], "O79": [1.18, 10.79, 4.68], "O80": [4.63, 6.58, 10.67], "O81": [2.08, 6.02, 9.58], "O83": [6.59, 10.28, 10.35], "O85": [5.9, 1.64, 5.05], "O86": [7.95, 9.05, 2.41], "O87": [1.43, 1.54, 7.46], "Si89": [6.57, 3.1, 4.85], "Si90": [11.26, 6.28, 3.85], "Si93": [5.58, 0.64, 3.78], "Si94": [11.36, 11.0, 3.53], "Si95": [2.99, 1.84, 7.41], "Si96": [4.1, 7.97, 6.38], "Si97": [11.13, 2.65, 3.69], "Si99": [3.48, 10.45, 7.66], "Si100": [6.8, 7.33, 5.05], "Si101": [6.9, 7.85, 2.13], "Si102": [10.15, 3.84, 8.31], "Si103": [2.67, 2.02, 10.28], "Si104": [4.37, 2.68, 1.65], "Si105": [9.07, 10.41, 6.82], "Si109": [4.2, 4.47, 6.15], "Ti110": [1.52, 4.22, 1.77]}}, {"charge": "+1", "unpaired_electrons": 1, "carriers": "on or beside the defect", "lowest_of_the_charges_tried_at_fermi_levels": "above 2.78 eV and below 4.85 eV", "formation_energy_in_r2scan_ev": -2.16, "correction_included_in_hse06_ev": 0.25, "bonds_of_the_added_Ti": "O at 1.87, O at 1.96, O at 2.00, O at 2.02, O at 2.35 Å", "atoms_with_most_spin": [{"atom": "Ti110", "spin": 0.91}], "other_minima": [{"uncorrected_energy_over_this_in_hse06_ev": 0.23, "unpaired_electrons": 1}], "unpaired_electrons_tried_in_either_method": [1], "starts": {"HSE06": 2, "r²SCAN": 14}, "largest_force_ev_per_angstrom": 0.041, "relaxed_positions_of_atoms_that_moved_over_0.15_angstrom": {"Ca2": [1.36, 8.75, 1.73], "Ca3": [11.15, 1.27, 0.89], "Ca4": [4.56, 10.61, 11.1], "Ca5": [0.24, -0.13, 8.88], "Ca6": [8.11, 11.34, 0.89], "Ca7": [8.9, 7.23, 7.67], "Ca8": [1.16, 4.59, 6.34], "Ca9": [0.49, 8.88, 5.74], "Ca11": [6.93, 4.0, 8.0], "Mg12": [3.91, 5.95, 8.91], "Mg13": [8.09, 10.21, 3.97], "Mg14": [2.85, 6.53, 3.9], "Mg15": [3.08, 10.29, 4.87], "Mg16": [9.1, 4.88, 5.61], "Mg18": [0.11, 1.44, 6.13], "Mg19": [6.07, 10.41, 5.83], "Mg21": [8.66, 1.65, 6.66], "O22": [7.54, 6.91, 0.97], "O23": [3.73, 0.4, 6.98], "O24": [2.97, 8.23, 5.08], "O25": [5.47, 8.41, 1.58], "O26": [9.89, 6.4, 2.94], "O28": [2.18, 3.61, 10.59], "O29": [3.12, 5.44, 5.56], "O30": [4.81, 4.78, 7.64], "O31": [10.87, 5.97, 5.42], "O33": [7.09, 8.89, 5.16], "O34": [6.59, 6.95, 3.46], "O36": [10.3, 2.88, 7.04], "O38": [1.15, 5.45, 3.39], "O40": [10.75, 1.21, 4.16], "O41": [5.3, 7.12, 5.76], "O42": [3.68, 10.37, 9.13], "O44": [7.75, 3.26, 5.9], "O45": [3.78, 1.88, 0.35], "O47": [3.28, 3.65, 2.27], "O48": [4.75, 1.38, 2.55], "O49": [0.48, 2.88, 2.27], "O51": [5.4, 4.15, 5.12], "O52": [7.82, 6.35, 5.77], "O53": [10.67, 8.32, 0.95], "O54": [7.15, 7.88, 9.11], "O55": [0.44, 5.32, 0.43], "O58": [3.5, 2.17, 8.88], "O59": [10.1, 0.19, 7.14], "O60": [1.95, 9.9, 7.27], "O61": [0.54, 10.92, 2.0], "O62": [9.78, 9.03, 6.59], "O63": [0.74, 3.02, 4.98], "O64": [9.1, 4.96, 7.77], "O66": [6.93, 0.05, 3.13], "O68": [0.42, 7.86, 3.73], "O69": [3.32, 3.03, 6.41], "O70": [9.72, 3.63, 3.74], "O71": [7.97, 11.19, 5.77], "O72": [1.42, 1.09, 10.36], "O73": [10.07, 10.12, 3.76], "O75": [4.79, 10.82, 4.19], "O76": [4.51, 9.5, 6.67], "O77": [3.45, 7.4, 7.69], "O78": [3.21, 8.99, 0.42], "O79": [1.21, 10.75, 4.57], "O81": [2.06, 6.04, 9.5], "O85": [5.86, 1.6, 5.0], "O86": [8.01, 8.98, 2.43], "O87": [1.43, 1.47, 7.47], "Si89": [6.55, 3.06, 4.85], "Si90": [11.19, 6.38, 3.87], "Si94": [11.34, 11.09, 3.5], "Si95": [2.97, 1.81, 7.4], "Si96": [4.02, 7.9, 6.3], "Si97": [11.17, 2.78, 3.73], "Si99": [3.44, 10.42, 7.59], "Si100": [6.77, 7.32, 5.04], "Si101": [6.92, 7.82, 2.13], "Si102": [10.13, 3.85, 8.32], "Si103": [2.65, 2.07, 10.26], "Si104": [4.37, 2.69, 1.64], "Si105": [9.01, 10.41, 6.82], "Si109": [4.2, 4.43, 6.18], "Ti110": [1.64, 4.43, 1.79]}}, {"charge": "0", "unpaired_electrons": 2, "carriers": "on or beside the defect", "lowest_of_the_charges_tried_at_fermi_levels": "above 4.85 eV and below 4.97 eV", "formation_energy_in_r2scan_ev": 1.91, "bonds_of_the_added_Ti": "O at 2.04, O at 2.07, O at 2.13, O at 2.17, O at 2.30 Å", "atoms_with_most_spin": [{"atom": "Ti110", "spin": 1.72}], "other_minima": [{"uncorrected_energy_over_this_in_hse06_ev": 0.05, "unpaired_electrons": 2}], "unpaired_electrons_tried_in_either_method": [0, 2], "starts": {"HSE06": 2, "r²SCAN": 20}, "largest_force_ev_per_angstrom": 0.039, "relaxed_positions_of_atoms_that_moved_over_0.15_angstrom": {"Ca2": [1.43, 8.58, 1.88], "Ca3": [11.19, 1.05, 0.94], "Ca4": [4.56, 10.55, 11.18], "Ca5": [0.26, -0.11, 8.89], "Ca6": [8.06, 11.38, 0.85], "Ca7": [8.91, 7.23, 7.65], "Ca8": [1.16, 4.54, 6.16], "Ca9": [0.62, 8.74, 5.8], "Ca11": [6.96, 3.98, 7.99], "Mg12": [3.87, 5.98, 8.85], "Mg14": [3.1, 5.61, 3.49], "Mg15": [3.0, 10.47, 4.95], "Mg16": [9.08, 4.9, 5.59], "Mg17": [9.87, 8.36, 2.76], "Mg18": [0.17, 1.33, 6.11], "Mg19": [6.07, 10.41, 5.85], "Mg21": [8.71, 1.62, 6.61], "O23": [3.68, 0.35, 7.0], "O24": [2.92, 8.49, 5.15], "O25": [5.47, 8.4, 1.54], "O26": [9.89, 6.34, 2.93], "O28": [2.16, 3.64, 10.42], "O29": [3.17, 5.31, 5.46], "O30": [4.84, 4.79, 7.64], "O31": [10.83, 5.94, 5.43], "O33": [7.03, 8.89, 5.13], "O34": [6.53, 6.92, 3.45], "O36": [10.32, 2.88, 6.93], "O38": [1.11, 5.32, 3.44], "O39": [9.66, 3.17, 9.62], "O40": [10.64, 1.16, 4.18], "O41": [5.22, 7.14, 5.72], "O42": [3.72, 10.38, 9.22], "O44": [7.8, 3.27, 5.9], "O46": [9.15, 1.69, 1.99], "O47": [3.42, 3.91, 2.43], "O49": [0.48, 2.65, 2.25], "O51": [5.44, 4.1, 5.12], "O52": [7.75, 6.36, 5.77], "O53": [10.69, 8.31, 0.98], "O55": [0.29, 5.29, 0.23], "O58": [3.56, 2.05, 8.96], "O59": [10.11, 0.19, 7.16], "O60": [1.96, 9.9, 7.42], "O61": [0.65, 10.8, 2.17], "O62": [9.84, 9.01, 6.57], "O63": [0.84, 2.83, 4.93], "O64": [9.1, 4.96, 7.73], "O66": [6.84, 0.0, 3.07], "O68": [0.34, 7.84, 3.76], "O69": [3.4, 2.97, 6.48], "O70": [9.78, 3.58, 3.71], "O71": [8.0, 11.15, 5.77], "O72": [1.44, 1.06, 10.41], "O73": [10.0, 10.09, 3.75], "O74": [3.24, 6.87, 1.99], "O75": [4.73, 10.88, 4.24], "O76": [4.59, 9.48, 6.82], "O77": [3.36, 7.39, 7.62], "O78": [3.19, 8.95, 0.45], "O79": [1.07, 10.83, 4.8], "O81": [2.04, 6.09, 9.47], "O83": [6.59, 10.27, 10.36], "O86": [7.99, 8.92, 2.44], "O87": [1.43, 1.51, 7.53], "Si89": [6.62, 3.04, 4.85], "Si90": [11.2, 6.32, 3.86], "Si94": [11.29, 11.04, 3.6], "Si95": [2.98, 1.78, 7.47], "Si96": [3.96, 7.98, 6.27], "Si97": [11.2, 2.67, 3.71], "Si99": [3.47, 10.39, 7.68], "Si100": [6.7, 7.31, 5.03], "Si101": [6.9, 7.78, 2.12], "Si102": [10.16, 3.84, 8.21], "Si103": [2.64, 2.08, 10.31], "Si105": [9.05, 10.38, 6.82], "Si108": [8.66, 3.07, 2.59], "Si109": [4.24, 4.38, 6.19], "Ti110": [1.5, 4.28, 1.58]}}, {"charge": "−1", "unpaired_electrons": 1, "carriers": "on or beside the defect", "lowest_of_the_charges_tried_at_fermi_levels": "above 4.97 eV", "formation_energy_in_r2scan_ev": 5.94, "correction_included_in_hse06_ev": 0.01, "bonds_of_the_added_Ti": "O at 1.96, O at 2.00, O at 2.09, O at 2.10, O at 2.21, O at 2.28 Å", "atoms_with_most_spin": [{"atom": "Ti110", "spin": 0.91}], "other_minima": [{"uncorrected_energy_over_this_in_hse06_ev": 0.18, "unpaired_electrons": 3, "carriers": "some trapped elsewhere in the film"}], "unpaired_electrons_tried_in_either_method": [1, 3], "starts": {"HSE06": 2, "r²SCAN": 31}, "largest_force_ev_per_angstrom": 0.04, "relaxed_positions_of_atoms_that_moved_over_0.15_angstrom": {"Ca1": [9.73, 6.07, 1.09], "Ca2": [1.24, 9.33, 1.38], "Ca3": [11.31, 1.72, 1.02], "Ca4": [4.82, 9.25, 10.86], "Ca6": [8.07, 11.61, 0.8], "Ca7": [8.86, 7.12, 7.68], "Ca8": [1.29, 5.2, 6.6], "Ca9": [0.35, 9.26, 5.67], "Ca10": [1.6, 7.97, 8.98], "Ca11": [6.19, 2.99, 8.6], "Mg12": [3.78, 5.9, 8.72], "Mg14": [3.48, 5.69, 3.66], "Mg15": [4.39, 8.8, 3.09], "Mg16": [9.69, 5.71, 5.06], "Mg17": [10.04, 8.69, 2.79], "Mg18": [0.41, 1.62, 5.99], "Mg19": [5.67, 10.43, 5.73], "Mg20": [6.36, 6.41, 10.67], "Mg21": [8.57, 1.26, 6.93], "O22": [7.6, 6.74, 1.11], "O23": [3.9, 0.02, 7.4], "O24": [3.61, 7.59, 4.5], "O25": [5.79, 8.54, 1.69], "O26": [10.26, 6.64, 3.24], "O27": [6.55, 4.48, 10.45], "O28": [2.23, 3.65, 10.51], "O29": [3.23, 4.97, 5.49], "O30": [4.72, 4.51, 7.7], "O31": [11.57, 6.77, 5.4], "O32": [5.81, 3.46, 1.68], "O33": [6.68, 8.88, 5.02], "O35": [0.26, 3.71, 8.59], "O36": [10.16, 2.38, 6.96], "O37": [7.73, 1.22, 8.68], "O38": [1.53, 5.91, 3.2], "O39": [9.05, 3.44, 9.12], "O40": [10.85, 1.72, 4.05], "O42": [3.56, 9.49, 9.1], "O43": [7.53, 2.18, 10.95], "O44": [7.29, 2.73, 6.58], "O45": [3.9, 2.21, 0.5], "O48": [4.48, 1.52, 2.84], "O49": [0.65, 3.4, 2.34], "O50": [8.23, 4.24, 1.67], "O51": [5.47, 3.85, 5.1], "O52": [8.04, 6.51, 5.63], "O53": [10.54, 8.29, 0.9], "O54": [7.21, 7.7, 9.51], "O55": [0.07, 4.98, 0.04], "O56": [0.42, 9.53, 10.24], "O57": [9.06, 9.54, 10.38], "O58": [3.69, 2.04, 8.99], "O59": [9.99, -0.3, 7.43], "O60": [1.74, 9.72, 7.37], "O61": [0.57, 11.32, 2.06], "O62": [9.56, 8.76, 6.12], "O63": [0.72, 3.53, 5.16], "O64": [9.94, 5.07, 7.07], "O65": [9.9, 1.11, 10.31], "O67": [7.96, 9.5, 7.98], "O68": [0.62, 8.47, 3.45], "O69": [3.72, 2.5, 6.44], "O70": [9.83, 4.01, 3.74], "O72": [1.61, 1.08, 10.48], "O73": [9.88, 10.57, 3.52], "O74": [1.99, 6.63, 0.49], "O75": [4.68, 10.57, 3.91], "O76": [4.31, 9.14, 6.52], "O77": [3.1, 7.05, 7.24], "O78": [3.31, 8.66, 1.36], "O79": [0.78, 11.23, 4.82], "O80": [4.39, 6.78, 10.47], "O81": [1.8, 5.64, 8.91], "O82": [7.53, 2.86, 3.89], "O83": [6.67, 10.28, 10.29], "O84": [10.5, 7.56, 9.23], "O85": [5.85, 1.2, 5.04], "O86": [8.18, 8.71, 2.74], "O87": [1.58, 1.32, 7.51], "Si89": [6.57, 2.68, 5.17], "Si90": [11.77, 6.95, 3.8], "Si91": [7.0, 3.81, 0.66], "Si93": [5.42, 0.46, 3.62], "Si94": [11.22, 11.51, 3.51], "Si95": [3.15, 1.48, 7.53], "Si96": [4.06, 7.55, 6.05], "Si97": [11.34, 3.26, 3.79], "Si98": [1.01, 4.54, 9.78], "Si99": [3.32, 9.93, 7.6], "Si101": [7.03, 7.7, 2.26], "Si102": [10.12, 3.69, 7.87], "Si103": [2.8, 2.1, 10.36], "Si104": [4.34, 2.85, 1.93], "Si105": [8.89, 10.07, 6.76], "Si106": [3.53, 7.01, 0.96], "Si108": [8.7, 3.15, 2.85], "Si109": [4.28, 4.04, 6.21], "Ti110": [1.77, 4.94, 1.47]}}], "notes_on_the_results": {"warnings": ["HSE06 often shares a hole between two O in silica, as at five of our six sites of Al there, where spin resonance finds it on one."]}}